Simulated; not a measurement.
{"formula": "Ti2NbGa", "space_group": "P4/mmm", "property": "Bader charges", "method": {"name": "r²SCAN, with Bader's analysis of the density", "program": "our DFT code", "known_error": "In our tests on over 100 crystals, our DFT code's and VASP's mean charges of an element differed by 0.01 e in the median, and by about 0.3 e at most, in perchlorates, where our DFT code's match a calculation with all the electrons."}, "notes": ["A Bader charge is not an oxidation state: in a salt it's usually smaller, and in an alloy it also counts how the atoms share the space.", "Our own script averages the atoms' charges, and gives any maximum of the density on a bond between two like atoms of a non-metal or metalloid to those atoms.", "Electrons between the atoms, as in an electride, count as an atom's unless the density has a maximum there."], "caution": "The crystal's structure or ground state is in some doubt; see the notes after the results.", "values": {"mean_charges_e": {"Ti": 0.91, "Nb": -0.47, "Ga": -1.35}, "mean_basin_volumes_Å3": {"Ti": 12.1, "Nb": 20.6, "Ga": 20.8}}, "structure": {"cell": {"a": 4.252, "c": 3.626}, "sites": [["Ti", "2e", 0, 0.5, 0.5], ["Nb", "1a", 0, 0, 0], ["Ga", "1c", 0.5, 0.5, 0]], "relaxed_in": "r²SCAN", "starting_structure": "a calculated one from the Alexandria database"}, "ground_state": {"method": "r²SCAN", "program": "our DFT code", "energy_above_hull_meV_per_atom": 40, "magnetic_order": "antiferromagnetic"}, "notes_on_the_results": {"notes": ["The remaining notes are on the crystal's structure and ground state.", "The crystal lies 40 meV per atom above another structure of this formula, one built by analogy with a form of Ti₂NbAl, in space group Cmcm.", "DFT often gives a metal weak moments that the real one lacks, so this one's may not be real."]}, "run_times": {"this_property": ["Our DFT code, r²SCAN single point with Bader charges (8 atoms, 1,536 k-points, spin-polarised): 44 s on 16 vCPUs (Intel Xeon)."]}}